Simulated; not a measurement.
{"material": "amorphous La₀.₇Zr₀.₃O₁.₆₅ on Si₃Ge", "family": "amorphous insulators on silicon, germanium and other cubic channels", "design": {"channel": "Si3Ge", "host": "La", "guest": "Zr", "share": 0.3, "nitrogen": 0}, "what": "one periodic stack of amorphous La₀.₇Zr₀.₃O₁.₆₅ and Si₃Ge(001), with two interfaces", "formula": "La28Zr12Ge24O82Si64", "method": "A stack is periodic, with two abrupt interfaces on Si₃Ge(001), and has no native oxide, interlayer, hydrogen or fixed charge. The insulator has just enough extra anions to take the electrons of the faces' cut bonds. The channel is an unstrained, ordered cell of eight atoms, and not a random alloy. The insulator was melted and quenched between the faces by the learned potential PET-MAD, with every mass set to 25 u, under restraints that keep the channel whole, its back bonds free of anions, the anions apart and the film unpolarised. Then r²SCAN relaxed it for up to about eight steps at one k-point, with the channel's inner planes held, and lined up the two sides by the potentials at their atoms. The insulator's edges are medians over 6 cells of the glass alone, which PET-MAD quenched and r²SCAN relaxed. They are from PBE0 with 1/ε∞ of exact exchange, in one snapshot of PET-MAD's zero-point and 300 K vibrations. The channel's edges are HSE06's at r²SCAN's lattice, with the valence edge raised as spin–orbit coupling raises r²SCAN's. The code is our DFT code, but for the channel's lattice and spin–orbit shift and the glass's ε∞, which are VASP's.", "check_against_measurements": {"summary": "This method failed its check, against internal photoemission from one group on 12 channels and photoemission from seven groups on silicon. Between channels, a change in the insulator's conduction edge over the channel's valence edge was 0.68 eV off (root mean square), where 0.5 was allowed and predicting no change gives 0.70. A change of insulator was 0.69 eV off for electrons, against 0.64, and 0.87 for holes, against 0.92. Without silica, both were about twice as far off as predicting no change. Against internal photoemission, the conduction edges of insulators other than silica lay 0.5 eV too low on silicon, on average, and 0.5 eV too high on germanium. Barriers for holes were 0.7 eV too high on average, and Al₂O₃'s and HfO₂'s on silicon 0.9 to 2.3 eV too high. Nine of the alloy channels weren't compared, SiGe among them. The channel's gap, which the barrier for electrons subtracts, is unchecked, as are the density, the permittivity and the bonds.", "properties": {}}, "caveats": ["The potential feels no long-range field, and it sets where the ions near the interface end up, and so the interface's dipole. Melting eight pairs again in r²SCAN moved their mean barriers by up to 0.7 eV, and the standard errors leave that out.", "A stack has a gap if r²SCAN gives it over 0.3 eV at its one k-point. The others are averaged in, and the mean is unsound if they are the majority.", "By our own rule, a cell is partly crystallised if its cations' strongest Bragg peak is over half a perfect crystal's. Glassy ones have 0.15 to 0.4 of it, and some lie between.", "The hybrid's gaps of these glasses can miss those of real films by about 2 eV either way. Silica's is 9.9 eV against a measured 8.9 (Afanas'ev and Stesmans, 2000)."], "against_photoemission": "This very pair wasn't compared. In the check's AlLaO₃ on Si, the insulator's conduction edge over the channel's valence edge is within 0.1 eV of one group's measured value, and the barrier for holes is 0.36 eV above what follows from that group's gap of the insulator. In the check's LaLuO₃ on Si, the insulator's conduction edge over the channel's valence edge is 0.12 eV below one group's measured value, and the barrier for holes is 0.21 eV above what follows from that group's gap of the insulator. In the check's LaScO₃ on Si, the insulator's conduction edge over the channel's valence edge is 0.18 eV below one group's measured value, and the barrier for holes is within 0.1 eV of what follows from that group's gap of the insulator. This design may miss by another amount.", "this_stack": {"electron_barrier_ev": 2.546, "hole_barrier_ev": 2.007, "r2scan_gap_at_one_k_point_ev": 0.183}, "mean_of_all_stacks": {"electron_barrier_ev": 2.028, "hole_barrier_ev": 2.525, "percent_with_a_gap": 90.0}, "partly_crystallised": false, "strongest_bragg_peak_of_the_cations": 0.284, "mean_atom_of_the_channel_faces": {"bonds_to_insulator_anions": 1.938, "bonds_to_insulator_cations": 0.0, "bonds_along_the_face": 0.125, "share_with_under_four_bonds": 0.0}, "largest_force_left_ev_angstrom": 0.231, "quench_ps": 13.8, "structure_from_learned_potential": {"lattice_angstrom": [[10.99, 0.0, 0.0], [0.0, 10.99, 0.0], [0.0, 0.0, 31.901]], "sites_fractional": [["Si", 0.0092, 0.0443, 0.4375], ["Si", 0.239, 0.2379, 0.4355], ["Si", 0.0319, 0.5116, 0.4314], ["Si", 0.2381, 0.7319, 0.4313], ["Si", 0.5361, 0.0181, 0.4344], ["Si", 0.7379, 0.2416, 0.4303], ["Si", 0.55, 0.5553, 0.4306], ["Si", 0.7148, 0.7094, 0.4282], ["Ge", 0.1347, 0.3716, 0.3873], ["Si", 0.3819, 0.1252, 0.3936], ["Ge", 0.1173, 0.8831, 0.3952], ["Si", 0.3844, 0.632, 0.3884], ["Ge", 0.6209, 0.3823, 0.3904], ["Si", 0.8801, 0.137, 0.387], ["Ge", 0.6283, 0.8722, 0.3879], ["Si", 0.8797, 0.621, 0.3907], ["Si", 0.0036, 0.2547, 0.3436], ["Ge", 0.2521, 0.0011, 0.3481], ["Si", 0.9995, 0.7531, 0.3474], ["Ge", 0.2582, 0.5036, 0.3446], ["Si", 0.4973, 0.2511, 0.3467], ["Ge", 0.756, 0.0031, 0.3449], ["Si", 0.5009, 0.754, 0.3435], ["Ge", 0.7543, 0.5, 0.345], ["Si", 0.1236, 0.1264, 0.3014], ["Si", 0.3764, 0.3736, 0.3014], ["Si", 0.1236, 0.6264, 0.3014], ["Si", 0.3764, 0.8736, 0.3014], ["Si", 0.6236, 0.1264, 0.3014], ["Si", 0.8764, 0.3736, 0.3014], ["Si", 0.6236, 0.6264, 0.3014], ["Si", 0.8764, 0.8736, 0.3014], ["Si", 0.9986, 0.0014, 0.2593], ["Si", 0.2514, 0.2486, 0.2593], ["Si", 0.9986, 0.5014, 0.2593], ["Si", 0.2514, 0.7486, 0.2593], ["Si", 0.4986, 0.0014, 0.2593], ["Si", 0.7514, 0.2486, 0.2593], ["Si", 0.4986, 0.5014, 0.2593], ["Si", 0.7514, 0.7486, 0.2593], ["Ge", 0.1236, 0.3736, 0.2163], ["Si", 0.3764, 0.1264, 0.2163], ["Ge", 0.1236, 0.8736, 0.2163], ["Si", 0.3764, 0.6264, 0.2163], ["Ge", 0.6236, 0.3736, 0.2163], ["Si", 0.8764, 0.1264, 0.2163], ["Ge", 0.6236, 0.8736, 0.2163], ["Si", 0.8764, 0.6264, 0.2163], ["Si", 0.9986, 0.2486, 0.1722], ["Ge", 0.2514, 0.0014, 0.1722], ["Si", 0.9986, 0.7486, 0.1722], ["Ge", 0.2514, 0.5014, 0.1722], ["Si", 0.4986, 0.2486, 0.1722], ["Ge", 0.7514, 0.0014, 0.1722], ["Si", 0.4986, 0.7486, 0.1722], ["Ge", 0.7514, 0.5014, 0.1722], ["Si", 0.1236, 0.1264, 0.1292], ["Si", 0.3764, 0.3736, 0.1292], ["Si", 0.1236, 0.6264, 0.1292], ["Si", 0.3764, 0.8736, 0.1292], ["Si", 0.6236, 0.1264, 0.1292], ["Si", 0.8764, 0.3736, 0.1292], ["Si", 0.6236, 0.6264, 0.1292], ["Si", 0.8764, 0.8736, 0.1292], ["Si", 0.007, 0.995, 0.0876], ["Si", 0.2538, 0.2491, 0.0857], ["Si", 0.9983, 0.5049, 0.0857], ["Si", 0.2487, 0.7527, 0.0855], ["Si", 0.5031, 0.9986, 0.0887], ["Si", 0.7485, 0.2512, 0.0878], ["Si", 0.4985, 0.5005, 0.0861], ["Si", 0.7592, 0.7448, 0.0839], ["Ge", 0.1254, 0.379, 0.0431], ["Si", 0.3851, 0.1214, 0.0452], ["Ge", 0.1052, 0.8561, 0.0397], ["Si", 0.3835, 0.6319, 0.0431], ["Ge", 0.6172, 0.3691, 0.0422], ["Si", 0.8865, 0.1314, 0.0498], ["Ge", 0.6276, 0.8744, 0.0443], ["Si", 0.893, 0.6323, 0.0361], ["Si", 0.9835, 0.2656, 0.0032], ["Ge", 0.2635, 0.9826, 0.0045], ["Si", 0.0144, 0.6796, 0.9724], ["Ge", 0.243, 0.5194, 0.9992], ["Si", 0.5266, 0.2108, 0.9993], ["Ge", 0.7575, 0.0164, 0.0051], ["Si", 0.487, 0.7767, 0.0001], ["Ge", 0.767, 0.4784, 0.0002], ["O", 0.0394, 0.5993, 0.6596], ["O", 0.2093, 0.1456, 0.5536], ["O", 0.3981, 0.8807, 0.7349], ["O", 0.1446, 0.4037, 0.5574], ["O", 0.865, 0.3473, 0.9879], ["O", 0.956, 0.6504, 0.7536], ["La", 0.9761, 0.4497, 0.6082], ["O", 0.8949, 0.0684, 0.8762], ["O", 0.0652, 0.9066, 0.8726], ["O", 0.2964, 0.4428, 0.9538], ["La", 0.2394, 0.8363, 0.9139], ["O", 0.5668, 0.246, 0.536], ["La", 0.4097, 0.8559, 0.8128], ["O", 0.4348, 0.9319, 0.8935], ["O", 0.1201, 0.2031, 0.8543], ["La", 0.3058, 0.2503, 0.8094], ["La", 0.7527, 0.3023, 0.7277], ["O", 0.5201, 0.9633, 0.4805], ["La", 0.2237, 0.2406, 0.9249], ["La", 0.897, 0.9529, 0.7365], ["La", 0.1285, 0.5294, 0.726], ["O", 0.6551, 0.6864, 0.5567], ["O", 0.8456, 0.9945, 0.9588], ["O", 0.2952, 0.7562, 0.4766], ["O", 0.7798, 0.7589, 0.8968], ["O", 0.1317, 0.6251, 0.4406], ["O", 0.0287, 0.9528, 0.6041], ["O", 0.3886, 0.1354, 0.7115], ["O", 0.9605, 0.8393, 0.6831], ["La", 0.8548, 0.723, 0.541], ["O", 0.6838, 0.9616, 0.6507], ["O", 0.1164, 0.9306, 0.7794], ["O", 0.276, 0.301, 0.4788], ["O", 0.6619, 0.9929, 0.9031], ["O", 0.2823, 0.6359, 0.7573], ["O", 0.4789, 0.3774, 0.7916], ["Zr", 0.8328, 0.5457, 0.8947], ["La", 0.0548, 0.7387, 0.8114], ["La", 0.7297, 0.0503, 0.8238], ["O", 0.7932, 0.4562, 0.6503], ["O", 0.6154, 0.8587, 0.834], ["O", 0.8772, 0.3703, 0.8838], ["La", 0.4973, 0.5187, 0.9292], ["O", 0.4593, 0.2316, 0.9539], ["Zr", 0.0451, 0.7765, 0.6292], ["O", 0.2412, 0.039, 0.9519], ["O", 0.0551, 0.676, 0.5719], ["O", 0.2251, 0.8122, 0.6331], ["La", 0.1731, 0.5809, 0.521], ["La", 0.8259, 0.6593, 0.6904], ["O", 0.888, 0.1381, 0.6982], ["La", 0.3491, 0.5601, 0.8245], ["Zr", 0.256, 0.0202, 0.7405], ["La", 0.8701, 0.0746, 0.6213], ["O", 0.6623, 0.5317, 0.719], ["O", 0.1238, 0.1423, 0.4472], ["La", 0.4796, 0.6541, 0.7238], ["O", 0.4814, 0.8369, 0.5872], ["La", 0.8193, 0.2101, 0.9235], ["O", 0.9179, 0.5911, 0.8417], ["O", 0.171, 0.4418, 0.8051], ["La", 0.7133, 0.1013, 0.5193], ["Zr", 0.592, 0.8162, 0.8971], ["O", 0.1613, 0.6476, 0.9753], ["La", 0.6644, 0.4434, 0.5354], ["Zr", 0.5059, 0.1043, 0.9061], ["Zr", 0.6593, 0.8212, 0.6083], ["Zr", 0.6048, 0.3749, 0.8355], ["La", 0.3623, 0.2923, 0.5524], ["O", 0.4408, 0.4161, 0.8726], ["O", 0.7344, 0.7465, 0.4765], ["O", 0.4608, 0.6863, 0.8853], ["O", 0.6448, 0.1288, 0.9815], ["O", 0.5625, 0.7325, 0.9592], ["O", 0.5793, 0.299, 0.6788], ["O", 0.9375, 0.0369, 0.4809], ["O", 0.9182, 0.1307, 0.7953], ["O", 0.7471, 0.936, 0.5658], ["O", 0.5326, 0.5424, 0.481], ["La", 0.2163, 0.0416, 0.6157], ["O", 0.9514, 0.58, 0.9423], ["O", 0.0174, 0.4529, 0.477], ["O", 0.0289, 0.2134, 0.9584], ["O", 0.8533, 0.5105, 0.5532], ["O", 0.3567, 0.62, 0.5507], ["O", 0.1553, 0.1672, 0.7648], ["O", 0.6677, 0.5317, 0.8621], ["O", 0.2135, 0.3422, 0.6996], ["O", 0.357, 0.0503, 0.7957], ["O", 0.8695, 0.197, 0.5613], ["O", 0.5886, 0.6791, 0.6511], ["Zr", 0.0478, 0.0529, 0.827], ["O", 0.6256, 0.2131, 0.8709], ["La", 0.3808, 0.6703, 0.6164], ["O", 0.686, 0.0935, 0.7543], ["La", 0.566, 0.0, 0.7082], ["O", 0.7526, 0.3419, 0.7994], ["O", 0.7178, 0.8135, 0.7369], ["O", 0.9711, 0.3608, 0.7354], ["O", 0.4178, 0.4917, 0.6744], ["O", 0.3637, 0.166, 0.877], ["La", 0.7347, 0.7005, 0.8001], ["La", 0.0428, 0.242, 0.5196], ["La", 0.4977, 0.7598, 0.5143], ["O", 0.1503, 0.0561, 0.6891], ["O", 0.375, 0.8649, 0.9839], ["O", 0.7093, 0.4894, 0.9476], ["O", 0.0177, 0.8069, 0.9459], ["O", 0.876, 0.8779, 0.8124], ["O", 0.0331, 0.2426, 0.6388], ["La", 0.9749, 0.3596, 0.8143], ["O", 0.3498, 0.2275, 0.6239], ["O", 0.5188, 0.6669, 0.7924], ["Zr", 0.0612, 0.2232, 0.7007], ["O", 0.5421, 0.4536, 0.5952], ["Zr", 0.6097, 0.4716, 0.6525], ["Zr", 0.3846, 0.2971, 0.6783], ["Zr", 0.8983, 0.9004, 0.9065], ["O", 0.2462, 0.7469, 0.8475], ["O", 0.7822, 0.2852, 0.4756], ["O", 0.6437, 0.1242, 0.4402], ["O", 0.8385, 0.7433, 0.6165]]}, "structure_after_r2scan": {"lattice_angstrom": [[10.99, 0.0, 0.0], [0.0, 10.99, 0.0], [0.0, 0.0, 31.901]], "sites_fractional": [["Si", 0.0082, 0.0348, 0.4363], ["Si", 0.2293, 0.236, 0.4372], ["Si", 0.0192, 0.5074, 0.43], ["Si", 0.228, 0.7228, 0.4321], ["Si", 0.5243, 0.0119, 0.4338], ["Si", 0.7345, 0.2266, 0.4326], ["Si", 0.5449, 0.5514, 0.4309], ["Si", 0.7051, 0.7046, 0.4298], ["Ge", 0.1291, 0.3688, 0.3866], ["Si", 0.3743, 0.1252, 0.3932], ["Ge", 0.1162, 0.8775, 0.3937], ["Si", 0.3801, 0.6278, 0.3884], ["Ge", 0.6209, 0.3767, 0.3919], ["Si", 0.8767, 0.1299, 0.3866], ["Ge", 0.6239, 0.8685, 0.3875], ["Si", 0.8719, 0.6226, 0.3898], ["Si", 0.9994, 0.2503, 0.3437], ["Ge", 0.2498, 0.9998, 0.3477], ["Si", 0.9965, 0.7505, 0.3473], ["Ge", 0.255, 0.5012, 0.3451], ["Si", 0.496, 0.2488, 0.3476], ["Ge", 0.7521, 0.9995, 0.3452], ["Si", 0.4967, 0.7503, 0.3436], ["Ge", 0.7503, 0.4971, 0.3452], ["Si", 0.1236, 0.1264, 0.3014], ["Si", 0.3764, 0.3736, 0.3014], ["Si", 0.1236, 0.6264, 0.3014], ["Si", 0.3764, 0.8736, 0.3014], ["Si", 0.6236, 0.1264, 0.3014], ["Si", 0.8764, 0.3736, 0.3014], ["Si", 0.6236, 0.6264, 0.3014], ["Si", 0.8764, 0.8736, 0.3014], ["Si", 0.9986, 0.0014, 0.2593], ["Si", 0.2514, 0.2486, 0.2593], ["Si", 0.9986, 0.5014, 0.2593], ["Si", 0.2514, 0.7486, 0.2593], ["Si", 0.4986, 0.0014, 0.2593], ["Si", 0.7514, 0.2486, 0.2593], ["Si", 0.4986, 0.5014, 0.2593], ["Si", 0.7514, 0.7486, 0.2593], ["Ge", 0.1236, 0.3736, 0.2163], ["Si", 0.3764, 0.1264, 0.2163], ["Ge", 0.1236, 0.8736, 0.2163], ["Si", 0.3764, 0.6264, 0.2163], ["Ge", 0.6236, 0.3736, 0.2163], ["Si", 0.8764, 0.1264, 0.2163], ["Ge", 0.6236, 0.8736, 0.2163], ["Si", 0.8764, 0.6264, 0.2163], ["Si", 0.9986, 0.2486, 0.1722], ["Ge", 0.2514, 0.0014, 0.1722], ["Si", 0.9986, 0.7486, 0.1722], ["Ge", 0.2514, 0.5014, 0.1722], ["Si", 0.4986, 0.2486, 0.1722], ["Ge", 0.7514, 0.0014, 0.1722], ["Si", 0.4986, 0.7486, 0.1722], ["Ge", 0.7514, 0.5014, 0.1722], ["Si", 0.1236, 0.1264, 0.1292], ["Si", 0.3764, 0.3736, 0.1292], ["Si", 0.1236, 0.6264, 0.1292], ["Si", 0.3764, 0.8736, 0.1292], ["Si", 0.6236, 0.1264, 0.1292], ["Si", 0.8764, 0.3736, 0.1292], ["Si", 0.6236, 0.6264, 0.1292], ["Si", 0.8764, 0.8736, 0.1292], ["Si", 0.0093, 0.9941, 0.0878], ["Si", 0.2521, 0.2493, 0.0858], ["Si", 0.9968, 0.5036, 0.0858], ["Si", 0.245, 0.7561, 0.0851], ["Si", 0.5025, 0.9987, 0.0891], ["Si", 0.7482, 0.2499, 0.0883], ["Si", 0.4952, 0.502, 0.0866], ["Si", 0.7577, 0.7444, 0.0844], ["Ge", 0.1169, 0.3716, 0.0431], ["Si", 0.3833, 0.1215, 0.0457], ["Ge", 0.1035, 0.86, 0.037], ["Si", 0.3736, 0.6288, 0.0435], ["Ge", 0.6124, 0.3676, 0.0444], ["Si", 0.8836, 0.1248, 0.0507], ["Ge", 0.6214, 0.869, 0.0451], ["Si", 0.8875, 0.6289, 0.0364], ["Si", 0.9722, 0.2584, 0.0029], ["Ge", 0.2684, 0.9883, 0.0016], ["Si", 0.9999, 0.6678, 0.9716], ["Ge", 0.2307, 0.5137, 0.9999], ["Si", 0.5254, 0.2123, 0.0011], ["Ge", 0.752, 0.009, 0.0076], ["Si", 0.4786, 0.7716, 0.0012], ["Ge", 0.76, 0.4733, 0.0027], ["O", 0.995, 0.5784, 0.6616], ["O", 0.1756, 0.1264, 0.5546], ["O", 0.3614, 0.8834, 0.7339], ["O", 0.1093, 0.3846, 0.5583], ["O", 0.8551, 0.3418, 0.9887], ["O", 0.9189, 0.6323, 0.7552], ["La", 0.9348, 0.43, 0.609], ["O", 0.8604, 0.0547, 0.8781], ["O", 0.0415, 0.9003, 0.8711], ["O", 0.278, 0.4331, 0.9549], ["La", 0.2202, 0.8202, 0.9121], ["O", 0.5324, 0.235, 0.5389], ["La", 0.3784, 0.8448, 0.8127], ["O", 0.3952, 0.9247, 0.8876], ["O", 0.0822, 0.1959, 0.8519], ["La", 0.2662, 0.2318, 0.8016], ["La", 0.713, 0.2846, 0.7326], ["O", 0.5027, 0.9568, 0.4796], ["La", 0.1898, 0.2494, 0.9185], ["La", 0.8471, 0.9289, 0.7373], ["La", 0.0929, 0.5173, 0.7271], ["O", 0.6147, 0.6656, 0.5593], ["O", 0.8247, 0.9823, 0.9587], ["O", 0.2758, 0.7528, 0.4778], ["O", 0.7506, 0.7531, 0.8993], ["O", 0.123, 0.6156, 0.4391], ["O", 0.998, 0.9271, 0.6043], ["O", 0.3364, 0.1413, 0.7248], ["O", 0.9199, 0.8239, 0.6831], ["La", 0.8198, 0.7082, 0.5448], ["O", 0.6416, 0.9457, 0.653], ["O", 0.0592, 0.9119, 0.7738], ["O", 0.2632, 0.2985, 0.4805], ["O", 0.6113, 0.9874, 0.9101], ["O", 0.2456, 0.6315, 0.7583], ["O", 0.4434, 0.3587, 0.7936], ["Zr", 0.805, 0.5334, 0.8972], ["La", 0.0218, 0.7266, 0.8112], ["La", 0.6929, 0.0353, 0.8272], ["O", 0.7455, 0.4346, 0.6485], ["O", 0.5846, 0.8434, 0.8369], ["O", 0.8492, 0.3586, 0.8867], ["La", 0.478, 0.5117, 0.931], ["O", 0.4692, 0.2373, 0.9546], ["Zr", 0.0112, 0.7538, 0.6314], ["O", 0.2674, 0.0571, 0.9493], ["O", 0.0193, 0.6551, 0.5741], ["O", 0.1903, 0.7825, 0.6362], ["La", 0.14, 0.5619, 0.5226], ["La", 0.787, 0.6359, 0.6912], ["O", 0.8445, 0.117, 0.7006], ["La", 0.3122, 0.5443, 0.825], ["Zr", 0.2041, 0.9975, 0.7401], ["La", 0.8384, 0.048, 0.6242], ["O", 0.62, 0.5079, 0.7188], ["O", 0.1168, 0.1378, 0.4452], ["La", 0.4457, 0.6462, 0.7249], ["O", 0.4418, 0.8205, 0.5885], ["La", 0.7861, 0.1954, 0.9251], ["O", 0.8854, 0.5791, 0.8434], ["O", 0.1373, 0.4273, 0.8032], ["La", 0.6726, 0.0911, 0.523], ["Zr", 0.5599, 0.8113, 0.8999], ["O", 0.1478, 0.6396, 0.9748], ["La", 0.6168, 0.4421, 0.5422], ["Zr", 0.455, 0.0963, 0.9079], ["Zr", 0.6183, 0.8051, 0.6112], ["Zr", 0.5647, 0.3613, 0.8388], ["La", 0.3236, 0.2756, 0.5572], ["O", 0.408, 0.4154, 0.8746], ["O", 0.7191, 0.7428, 0.478], ["O", 0.4194, 0.6861, 0.8933], ["O", 0.6468, 0.1301, 0.9889], ["O", 0.5538, 0.7214, 0.9616], ["O", 0.533, 0.273, 0.6831], ["O", 0.9399, 0.0191, 0.4797], ["O", 0.8732, 0.122, 0.7978], ["O", 0.7016, 0.9157, 0.5665], ["O", 0.5187, 0.541, 0.4806], ["La", 0.1889, 0.0089, 0.6137], ["O", 0.9366, 0.5676, 0.9419], ["O", 0.9948, 0.4473, 0.4745], ["O", 0.0152, 0.2012, 0.9586], ["O", 0.8135, 0.4918, 0.5533], ["O", 0.3274, 0.5972, 0.5484], ["O", 0.0971, 0.1458, 0.7642], ["O", 0.6347, 0.5176, 0.8683], ["O", 0.1648, 0.328, 0.7009], ["O", 0.274, 0.0203, 0.8012], ["O", 0.8377, 0.1677, 0.563], ["O", 0.5489, 0.6591, 0.6521], ["Zr", 0.014, 0.0433, 0.8239], ["O", 0.5903, 0.1994, 0.8715], ["La", 0.3504, 0.6403, 0.6156], ["O", 0.6361, 0.0764, 0.7582], ["La", 0.5171, 0.0149, 0.7062], ["O", 0.7147, 0.3462, 0.8017], ["O", 0.6789, 0.7817, 0.7392], ["O", 0.926, 0.3459, 0.7359], ["O", 0.3737, 0.4745, 0.6799], ["O", 0.3335, 0.1746, 0.8731], ["La", 0.7007, 0.6805, 0.8033], ["La", 0.0026, 0.2197, 0.5207], ["La", 0.4685, 0.7525, 0.5159], ["O", 0.1178, 0.0457, 0.6862], ["O", 0.3741, 0.8653, 0.9827], ["O", 0.6925, 0.4861, 0.952], ["O", 0.0001, 0.7959, 0.9456], ["O", 0.8409, 0.8633, 0.8162], ["O", 0.9788, 0.2314, 0.6407], ["La", 0.9378, 0.3495, 0.815], ["O", 0.3128, 0.1967, 0.6292], ["O", 0.4836, 0.6482, 0.7946], ["Zr", 0.0148, 0.2074, 0.7014], ["O", 0.484, 0.4369, 0.6007], ["Zr", 0.5666, 0.4459, 0.6574], ["Zr", 0.3363, 0.2829, 0.682], ["Zr", 0.8784, 0.8864, 0.906], ["O", 0.2153, 0.7322, 0.8468], ["O", 0.7818, 0.2566, 0.4786], ["O", 0.6316, 0.1169, 0.4397], ["O", 0.7975, 0.728, 0.6183]]}, "definitions": "The barrier for holes is the channel's valence edge less the insulator's, and that for electrons is the insulator's conduction edge less the channel's. By our own rule, the glass's valence edge passes over one filled level for every 20 anions, which in oxides usually puts it 0.2 to 0.7 eV under the highest, and with nitrogen can put it further. Its conduction edge passes over up to as many empty levels that are spread over fewer than ten atoms.", "run_times": ["r²SCAN and HSE06 on the channel's crystal in our DFT code (8 atoms): 120 s on 16 vCPUs (Intel Xeon).", "melt, quench and vibrations of the glass with PET-MAD, 6 runs (98 atoms): 1,840 to 1,894 s each on 4 vCPUs (AMD EPYC).", "r²SCAN relaxation of the glass in our DFT code, 6 runs (98 atoms): 285 to 915 s each on 16 vCPUs (AMD EPYC, Intel Xeon).", "levels of the glass in our DFT code, once with HSE06 and twice with dielectric-dependent PBE0, 6 runs (98 atoms): 290 to 583 s each on 16 vCPUs (AMD EPYC).", "melt and quench of the insulator on the channel with PET-MAD, 10 runs (210 atoms): 434 to 1,147 s each on 16 vCPUs (AMD EPYC, Intel Xeon).", "r²SCAN relaxation of the stack in our DFT code, 10 runs (210 atoms): 219 to 472 s each on 16 vCPUs (AMD EPYC, Intel Xeon)."]}